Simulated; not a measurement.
{"material": "La3Pd4Zn4", "space_group": "Immm (71)", "method": "Plane-wave PAW DFT in our DFT code, on a perfect, fully ordered crystal, which may really be disordered, or stable only at another pressure or temperature. The main method, r²SCAN, relaxed it at 0 K within its space group, and searched its primitive cell for a lower electronic or magnetic state. Its Fermi surface is in r²SCAN, PBEsol, LAK (the meta-GGA of Lebeda, Aschebrock and Kümmel), HSE06 and r²SCAN with spin–orbit coupling, all from that structure and any moments, with no further search. Spin–orbit coupling is left out unless it's named. The interpolated bands were cut into sheets at a row of energies, for a thermal mean at 295 K, and Chambers's formula was summed over the electrons' semiclassical orbits on them, without magnetic breakdown. Except in any section on phonons, the scattering isn't calculated. Every state is assumed to have either the same mean free path λ or the same relaxation time, whose size then cancels from the weak-field Hall coefficient. In r²SCAN, PBEsol, LAK, HSE06 and r²SCAN with spin–orbit coupling the sheets are the program's coarser ones, since the run with the usual ones failed. The Hall tensors for assumed scattering in r²SCAN, PBEsol, LAK, HSE06 and r²SCAN with spin–orbit coupling, at 295 K, and any bands' parts of them, come instead from further runs, in which our own code summed the weak-field limit of Chambers's formula over the sheets' triangles, with no orbits. Those sheets were cut at the usual accuracy, though in LAK, HSE06 and r²SCAN with spin–orbit coupling without the program's optional refinement.", "definitions": "The Hall tensor R is that of E = (R B) × J, and is negative for electrons. Its mean is a third of its trace. The Hall density is 1/|eR|, from that mean, and counts the carriers only for a single round pocket. ρλ is the resistivity times an equal path, and its mean is that of the mean conductivity. The Hall mobility is the size of the mean R over the mean resistivity, so in an anisotropic metal it mixes directions. It's left out where the anisotropy is extreme, or puts it above the mobility for every choice of axes. The ballistic conductance is per area of the named plane. x lies along a, y in the plane of a and b, and z at right angles to both.", "tests": "Our tests, as shares of a Hall tensor's largest component (or of 0.5e-10 m³/C, if that is more), for assumed scattering: in the main method, finer meshes and sheets moved about 4,000 metals' tensors at 0 K by a median 0.3%, about one in 100 by over 10%, and the worst by 56%. Our own sum over the triangles stands in for the orbits where the usual sheets failed, where ρλ differs over tenfold between directions, or where the tensors at 0 and 295 K lie very far apart. In PBEsol, VASP with BoltzTraP2 repeated 131 cells of up to 8 atoms within a median 2.5% for equal paths and 5% for equal times, though a tenth were over about 20% off, and the worst 73%. The finer settings moved the mean transverse magnetoresistance at 100 T nm by a median 0.3% of itself and up to 20%, where it's over 0.001%. HSE06's k-mesh is twice as coarse as the others', and neither it nor the phonons' meshes were tested.", "lab_check": "Our Hall coefficients missed their lab check, which was fixed beforehand for equal paths. In 15 nonmagnetic compounds at room temperature, two of them silicides and none an aluminide, the main method's differed from the measured ones by a median 59%, with one sign wrong, and 5 of 14 elements' signs were wrong too. For equal times the compounds' differed by 57%, with no sign wrong. With the phonons' own scattering they differed by 39%, with no sign wrong, in the 14 that gave a value. Most of the measurements are of films or were read off figures, and three doubtful ones were left out. Other studies of three of our worst misses, which we looked for only afterwards, differ from those used by up to tenfold and lie nearer to ours, so these figures may overstate our errors up to twofold.", "doubts": ["Some of these results are doubtful; see the notes after them."], "with_the_phonons'_scattering": "Its phonons weren't calculated, so its stability is unchecked too.", "Hall_coefficient_at_295_K_for_assumed_scattering_1e-10_m3_C": {"r²SCAN": {"equal_mean_free_paths": {"field along a": -3.0, "field along b": -0.003, "field along c": -1.52, "mean": -1.51}, "equal_relaxation_times": {"field along a": -3.12, "field along b": -0.029, "field along c": -1.08, "mean": -1.41}}, "PBEsol": {"equal_mean_free_paths": {"field along a": -1.89, "field along b": -0.022, "field along c": -1.13, "mean": -1.01}, "equal_relaxation_times": {"field along a": -2.08, "field along b": -0.07, "field along c": -0.904, "mean": -1.02}}, "LAK": {"equal_mean_free_paths": {"field along a": -3.94, "field along b": 0.066, "field along c": -1.68, "mean": -1.85}, "equal_relaxation_times": {"field along a": -3.65, "field along b": 0.199, "field along c": -0.92, "mean": -1.46}}, "HSE06": {"equal_mean_free_paths": {"field along a": -2.82, "field along b": -0.047, "field along c": -1.46, "mean": -1.44}, "equal_relaxation_times": {"field along a": -2.61, "field along b": 0.662, "field along c": -0.715, "mean": -0.889}}, "r²SCAN with spin–orbit coupling": {"equal_mean_free_paths": {"field along a": -3.45, "field along b": 0.306, "field along c": -1.77, "mean": -1.64}, "equal_relaxation_times": {"field along a": -3.38, "field along b": 0.232, "field along c": -0.758, "mean": -1.3}}}, "its_mean_for_equal_paths": {"sign": "All 5 methods with a value have it negative, though they share that assumption.", "range_across_methods_1e-10_m3_C": 0.84, "as_percent_of_their_mean_size": 56.0}, "from_that_mean": {"r²SCAN": {"sign": "as of electrons", "Hall_density_1e22_per_cm3": 4.13, "Hall_density_per_atom": 0.846, "Hall_mobility_for_each_nm_of_path_cm2_V_s": 0.853}, "PBEsol": {"sign": "as of electrons", "Hall_density_1e22_per_cm3": 6.16, "Hall_density_per_atom": 1.26, "Hall_mobility_for_each_nm_of_path_cm2_V_s": 0.577}, "LAK": {"sign": "as of electrons", "Hall_density_1e22_per_cm3": 3.38, "Hall_density_per_atom": 0.691, "Hall_mobility_for_each_nm_of_path_cm2_V_s": 1.02}, "HSE06": {"sign": "as of electrons", "Hall_density_1e22_per_cm3": 4.33, "Hall_density_per_atom": 0.886, "Hall_mobility_for_each_nm_of_path_cm2_V_s": 0.802}, "r²SCAN with spin–orbit coupling": {"sign": "as of electrons", "Hall_density_1e22_per_cm3": 3.8, "Hall_density_per_atom": 0.779, "Hall_mobility_for_each_nm_of_path_cm2_V_s": 0.905}}, "by_band_in_r²SCAN_for_equal_paths": {"about": "The bands near the Fermi level, upwards in energy, but for those with next to no part. Two that a screw axis sticks together on a face of the zone count as one.", "bands": [{"percent_of_the_conductivity": 2.5, "part_of_the_mean_Hall_coefficient_1e-10_m3_C": 0.945}, {"percent_of_the_conductivity": 26.9, "part_of_the_mean_Hall_coefficient_1e-10_m3_C": 1.16}, {"percent_of_the_conductivity": 29.4, "part_of_the_mean_Hall_coefficient_1e-10_m3_C": 0.513}, {"percent_of_the_conductivity": 24.4, "part_of_the_mean_Hall_coefficient_1e-10_m3_C": -2.1}, {"percent_of_the_conductivity": 13.3, "part_of_the_mean_Hall_coefficient_1e-10_m3_C": -1.03}, {"percent_of_the_conductivity": 3.5, "part_of_the_mean_Hall_coefficient_1e-10_m3_C": -0.988}]}, "magnetoresistance": {"about": "The rise of the resistivity in a field, in % and to no finer than 0.001, for equal paths. It depends only on the field times the path. A mean is over fields and currents along x, y and z. These values have no lab check.", "transverse_mean": {"r²SCAN": {"100 T nm": 3.6, "1000 T nm": 79.0}, "PBEsol": {"100 T nm": 3.7, "1000 T nm": 80.0}, "LAK": {"100 T nm": 3.6, "1000 T nm": 78.0}, "HSE06": {"100 T nm": 3.6, "1000 T nm": 79.0}, "r²SCAN with spin–orbit coupling": {"100 T nm": 3.3, "1000 T nm": 77.0}}, "longitudinal_mean": {"r²SCAN": {"100 T nm": 1.7, "1000 T nm": 23.0}, "PBEsol": {"100 T nm": 1.7, "1000 T nm": 23.0}, "LAK": {"100 T nm": 1.7, "1000 T nm": 23.0}, "HSE06": {"100 T nm": 1.6, "1000 T nm": 21.0}, "r²SCAN with spin–orbit coupling": {"100 T nm": 1.4, "1000 T nm": 21.0}}, "in_r²SCAN_at_100_T_nm": {"field along x": {"current along x": 0.97, "current along y": 2.6, "current along z": 4.5}, "field along y": {"current along x": 1.9, "current along y": 1.8, "current along z": 5.3}, "field along z": {"current along x": 2.1, "current along y": 5.4, "current along z": 2.2}}}, "Fermi_surface": {"r²SCAN": {"rho_lambda_1e-16_ohm_m2": {"along a": 12.9, "along b": 19.0, "along c": 25.6, "mean": 17.7}, "mean_speed_1e5_m_s": 4.91, "ballistic_conductance_1e15_S_m2": {"(001)": 0.319, "(100)": 0.499, "(010)": 0.395, "(110)": 0.495, "(101)": 0.493, "(011)": 0.381, "(111)": 0.488}}, "PBEsol": {"rho_lambda_1e-16_ohm_m2": {"along a": 13.0, "along b": 18.9, "along c": 24.5, "mean": 17.6}, "mean_speed_1e5_m_s": 4.68, "ballistic_conductance_1e15_S_m2": {"(001)": 0.327, "(100)": 0.499, "(010)": 0.397, "(110)": 0.493, "(101)": 0.492, "(011)": 0.385, "(111)": 0.487}}, "LAK": {"rho_lambda_1e-16_ohm_m2": {"along a": 12.9, "along b": 19.5, "along c": 26.9, "mean": 18.1}, "mean_speed_1e5_m_s": 4.91, "ballistic_conductance_1e15_S_m2": {"(001)": 0.308, "(100)": 0.495, "(010)": 0.386, "(110)": 0.49, "(101)": 0.489, "(011)": 0.371, "(111)": 0.483}}, "HSE06": {"rho_lambda_1e-16_ohm_m2": {"along a": 13.3, "along b": 19.6, "along c": 24.7, "mean": 18.0}, "mean_speed_1e5_m_s": 5.64, "ballistic_conductance_1e15_S_m2": {"(001)": 0.326, "(100)": 0.487, "(010)": 0.385, "(110)": 0.482, "(101)": 0.483, "(011)": 0.375, "(111)": 0.476}}, "r²SCAN with spin–orbit coupling": {"rho_lambda_1e-16_ohm_m2": {"along a": 13.0, "along b": 19.8, "along c": 26.2, "mean": 18.1}, "mean_speed_1e5_m_s": 4.82, "ballistic_conductance_1e15_S_m2": {"(001)": 0.312, "(100)": 0.49, "(010)": 0.382, "(110)": 0.486, "(101)": 0.484, "(011)": 0.368, "(111)": 0.479}}}, "at_0_K": {"Hall_coefficient_1e-10_m3_C": {"r²SCAN": {"equal_mean_free_paths": {"field along a": -3.73, "field along b": -0.876, "field along c": -2.13, "mean": -2.25}, "equal_relaxation_times": {"field along a": -3.76, "field along b": -0.405, "field along c": -1.44, "mean": -1.87}}}, "largest_change_of_a_component_with_finer_meshes_and_sheets_in_r²SCAN": {"equal_mean_free_paths": {"1e-10_m3_C": 0.009, "percent_of_the_largest_component": 0.2}, "equal_relaxation_times": {"1e-10_m3_C": 0.018, "percent_of_the_largest_component": 0.5}}}, "copper_calculated_likewise": {"Hall_coefficient_at_295_K_1e-10_m3_C": {"with_the_phonons'_scattering": {"r²SCAN": -0.399, "PBEsol": -0.389, "RPBE": -0.477}, "equal_mean_free_paths": {"r²SCAN": -0.357, "PBEsol": -0.358, "LAK": -0.35, "HSE06": -0.375}, "equal_relaxation_times": {"r²SCAN": -0.452, "PBEsol": -0.453, "LAK": -0.444, "HSE06": -0.472}}, "transverse_magnetoresistance_at_100_T_nm_percent": {"r²SCAN": 0.027, "PBEsol": 0.027, "LAK": 0.027, "HSE06": 0.028}}, "structure_in_r²SCAN": {"conventional_cell": {"lengths_A": [4.1938, 7.4397, 14.4401], "angles_deg": [90.0, 90.0, 90.0]}, "primitive_vectors_A": [[-2.0969, 3.7198, 7.2201], [2.0969, -3.7198, 7.2201], [2.0969, 3.7198, -7.2201]], "fractional_sites": [["La", 0.0, 0.0, 0.0], ["La", 0.37, 0.87, 0.5], ["La", 0.63, 0.13, 0.5], ["Pd", 0.698, 0.5, 0.198], ["Pd", 0.302, 0.5, 0.802], ["Pd", 0.2162, 0.2162, 0.0], ["Pd", 0.7838, 0.7838, 0.0], ["Zn", 0.6373, 0.3271, 0.3102], ["Zn", 0.0169, 0.3271, 0.6898], ["Zn", 0.9831, 0.6729, 0.3102], ["Zn", 0.3627, 0.6729, 0.6898]]}, "notes_on_the_results": {"doubts": ["In HSE06 the program warned of a possible lower state, with a gap or unpaired spins, though true metals can get that warning too. None was searched for.", "In r²SCAN its bands' parts of the mean Hall coefficient for equal paths nearly cancel, so unequal scattering could change even its sign."]}, "run_times": ["relaxation of the crystal in our DFT code, with no result as it ran out of memory: 688 s on 32 vCPUs (AMD EPYC).", "relaxation of the crystal in our DFT code, with no result as it ran out of memory: 1,703 s on 60 vCPUs (Intel Xeon).", "r²SCAN relaxation of the crystal, with a search for lower electronic states, in our DFT code (11 atoms): 461 s on 32 vCPUs (Intel Xeon).", "r²SCAN Fermi sheets at 295 K, with their orbits in a magnetic field, in our DFT code, in which at least one calculation stopped for want of memory: 206 s on 16 vCPUs (AMD EPYC).", "r²SCAN Fermi sheets at 295 K, with their orbits in a magnetic field, in our DFT code (11 atoms): 157 s on 16 vCPUs (Intel Xeon).", "r²SCAN Fermi sheets at 0 K, with their orbits in a magnetic field, in our DFT code, 2 runs (11 atoms): 103 to 213 s each on 16 vCPUs (AMD EPYC).", "PBEsol Fermi sheets at 295 K, with their orbits in a magnetic field, in our DFT code, in which at least one calculation stopped for want of memory: 225 s on 16 vCPUs (AMD EPYC).", "PBEsol Fermi sheets at 295 K, with their orbits in a magnetic field, in our DFT code (11 atoms): 116 s on 16 vCPUs (AMD EPYC).", "LAK Fermi sheets at 295 K, with their orbits in a magnetic field, in our DFT code, in which at least one calculation stopped for want of memory: 716 s on 16 vCPUs (Intel Xeon).", "LAK Fermi sheets at 295 K, with their orbits in a magnetic field, in our DFT code (11 atoms): 124 s on 16 vCPUs (AMD EPYC).", "HSE06 Fermi sheets at 295 K, with their orbits in a magnetic field, in our DFT code, in which at least one calculation stopped for want of memory: 1,623 s on 16 vCPUs (Intel Xeon).", "HSE06 Fermi sheets at 295 K, with their orbits in a magnetic field, in our DFT code (11 atoms): 355 s on 16 vCPUs (AMD EPYC 9755).", "r²SCAN with spin–orbit coupling Fermi sheets at 295 K, with their orbits in a magnetic field, in our DFT code, in which at least one calculation stopped for want of memory, 2 runs: 328 to 390 s each on 16 vCPUs (AMD EPYC 9755, Intel Xeon).", "r²SCAN with spin–orbit coupling Fermi sheets at 295 K, with their orbits in a magnetic field, in our DFT code (11 atoms): 258 s on 32 vCPUs (Intel Xeon).", "r²SCAN Fermi sheets at 295 K, for the sum over their triangles, in our DFT code (11 atoms): 2,050 s on 16 vCPUs (Intel Xeon).", "PBEsol Fermi sheets at 295 K, for the sum over their triangles, in our DFT code, 2 runs (11 atoms): 109 to 2,476 s each on 16 vCPUs (AMD EPYC, Intel Xeon).", "LAK Fermi sheets at 295 K, for the sum over their triangles, in our DFT code (11 atoms): 200 s on 16 vCPUs (AMD EPYC).", "HSE06 Fermi sheets at 295 K, for the sum over their triangles, in our DFT code (11 atoms): 582 s on 16 vCPUs (AMD EPYC).", "r²SCAN with spin–orbit coupling Fermi sheets at 295 K, for the sum over their triangles, in our DFT code, in which at least one calculation stopped for want of memory: 271 s on 16 vCPUs (AMD EPYC).", "r²SCAN with spin–orbit coupling Fermi sheets at 295 K, for the sum over their triangles, in our DFT code (11 atoms): 388 s on 32 vCPUs (Intel Xeon)."]}